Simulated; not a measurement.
{"formula": "CdS", "space_group": "P6_3mc", "property": "point defect", "of": {"defect": "Y on Cd's site", "site": ["Cd", "2b", "1/3", "2/3", 0.1665]}, "method": {"name": "DD-RSH-CAM supercell at one k-point, with the atoms held where r²SCAN+rVV10 left them after a search in PBEsol, and corrected for its size", "program": "VASP 6.6.1, with our DFT code for the band gap and the permittivities, and pydefect 0.10.1 for the correction", "known_error": "Seventeen donors' levels were 0.19 eV from measured ones on average, but the six deeper than 0.1 eV were 0.4 off and the worst 1.7."}, "notes": ["Charges from +1 to −1 were calculated, in a supercell of 84 atoms whose images lie 11.0 Å apart. There, at one mean-value k-point, away from Γ, VASP relaxed 13 defect structures with PBEsol, and then, with r²SCAN+rVV10, the best at each charge that the defect held. A relaxation stops, often at its first step in the second functional, once it is predicted to gain under 4 meV more in the first or 8 meV in the second, and that gain is counted. One that runs out of steps may have up to 50 meV left. The size correction (after Kumagai and Oba) uses a static permittivity of 8.8 to 8.9 by axis. Of three sites it is on the one that is lowest at a charge of +1, by 0.02 and 0.04 eV in PBEsol. Its other charges were started only there, and on another site its levels may differ.", "Only the nearest neighbours are listed, so longer bonds may be left out.", "A shallow level's depth isn't the hybrid's own, since the model takes its mass and permittivity from the study in r²SCAN.", "The remaining notes are on the crystal's structure and ground state.", "A crystal with this formula and space group has been made, but this one began from another, predicted structure, and needn't have the same arrangement of atoms.", "The gap in r²SCAN+rVV10 is typically 20 to 30% too narrow, by our tests."], "values": {"host_band_gap_eV": 2.75, "stable_charges": [1, 0], "transition_levels": [{"charges": "+1/0", "above_valence_band_eV": 2.72, "below_conduction_band_eV": 0.03, "kind": "shallow donor"}]}, "structure": {"cell": {"a": 4.139, "c": 20.245}, "sites": [["Cd", "2a", 0, 0, 0], ["Cd", "2b", "1/3", "2/3", 0.1665], ["Cd", "2b", "1/3", "2/3", 0.8332], ["S", "2a", 0, 0, 0.1252], ["S", "2b", "1/3", "2/3", 0.2917], ["S", "2b", "1/3", "2/3", 0.9584]], "relaxed_in": "r²SCAN+rVV10", "starting_structure": "a calculated one from the Alexandria database"}, "ground_state": {"method": "r²SCAN+rVV10", "program": "our DFT code", "energy_above_hull_meV_per_atom": 0, "magnetic_order": "none"}, "notes_on_the_results": {"notes": ["VASP then ran DD-RSH-CAM on two of the defect's structures and on the perfect cell, with the atoms held. Those are the states that were stable in r²SCAN or might become so, and the hybrid hasn't tested any other charge. The valence-band top is the perfect cell's highest level, moved by r²SCAN's step from its k-point to the true top, and the gap of 2.8 eV is DD-RSH-CAM's by our DFT code. DD-RSH-CAM's share of exact exchange falls from 100% at short range to 18% at long range, which is the inverse of the crystal's electronic permittivity, and is half way between at 0.4 Å.", "As the Fermi level rises through the gap, the defect's charge goes from +1 to 0. (+1/0) is shallow: no deeper state of its electron was found, and a hydrogen-like model with a calculated band mass of 0.16 free-electron masses binds it by roughly 0.028 eV. No negative state was found to be stable in the gap.", "Counting from the valence-band top, the study from r²SCAN+rVV10's energies, in HSE06's gap of 2.2 eV, has (+1/0) shallow, about 0.028 eV from the conduction-band bottom by a hydrogen-like model.", "At a charge of +1, it has 4 S at 2.60 Å, where Cd had 4 S at 2.53 Å.", "At a charge of −1 the extra electrons spread widely from each of the search's usual starting structures that settled in PBEsol, whose conduction band lies too low. So four distorted starting structures were relaxed again at a k-point where that band lies 0.60 eV higher. The lowest structure that kept those electrons localised was relaxed in r²SCAN+rVV10 at the usual k-point, and kept them there too."]}, "run_times": {"this_property": ["Our DFT code, r²SCAN DFPT permittivity and Born charges with their ground state (12 atoms, 98 k-points, 200-point k-mesh for the density and further k-points of its own for the field's response): 51 s on 16 vCPUs (AMD EPYC).", "Our DFT code, RPA@r²SCAN dielectric matrix at one q-point with its ground state (12 atoms, 4 k-points, 1,253 empty bands, 150 eV screening cutoff): 26 s on 16 vCPUs (AMD EPYC).", "Our DFT code, DD-RSH-CAM single point (12 atoms, 72 k-points): 78 s on 16 vCPUs (AMD EPYC).", "Our DFT code, r²SCAN single point, 2 runs (12 atoms): 14 s (72 k-points) and 17 s (162 k-points) on 4 vCPUs (Intel Xeon).", "Our DFT code, r²SCAN single point with band energies, 2 runs (12 atoms, 72 k-points): 14 s (bands at 3 k-points) and 25 s (bands at 32 k-points) on 4 vCPUs (Intel Xeon).", "Our DFT code, HSE06 single point (12 atoms, 72 k-points): 48 s on 16 vCPUs (AMD EPYC).", "Our DFT code, r²SCAN single point with band energies (12 atoms, 98 k-points, bands at 4 k-points): 17 s on 4 vCPUs (AMD EPYC).", "Our DFT code, r²SCAN DFPT Γ-point phonons, permittivity and Born charges with their ground state (12 atoms, 98 k-points, 200-point k-mesh for the density and further k-points of its own for the field's response): 59 s on 16 vCPUs (AMD EPYC).", "pydefect, finite-size charge corrections, 14 runs: 2 to 3 s each on 4 vCPUs, summing to 38 s.", "Its runs, timed or not, include those on the perfect crystal, and the semilocal search for the defect's structures."]}}